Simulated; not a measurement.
{"defect": "interstitial O", "place": "0.2 Å into the amorphous Al₂O₃ from interface 2, the N face, (000-1), of GaN under Al₂O₃", "stack": "Al₂O₃ on GaN(0001)", "series": ["interstitial O in a stack of Al₂O₃ on GaN(0001), by its depth at interface 2, the N face, (000-1), of GaN under Al₂O₃"], "model": "The clean cell has 285 atoms and is 11.5 × 11.5 Å in the plane. It repeats 13 Å of GaN and 11 Å of amorphous Al₂O₃, with no vacuum. The cell is a periodic stack of 13 Å of GaN(0001), at its own r²SCAN lattice in the plane, and 11 Å of amorphous Al₂O₃, of about 3.2 g/cm³. The channel's two faces have 14 Ga–O, 12 N–Al, 3 N–H and 1 Ga–H bonds. The film has just enough oxygen to close every shell. The learned potentials NEP89 and PET-MAD melted the film and cooled it over about 110 ps, with restraints that kept the faces' chosen bonds, the layers and a small dipole, and hindered its crystallising. It was chosen from several such quenches for a clean gap and a weak field in the channel, in r²SCAN. r²SCAN made and undid 24 defects in it, to let it settle, and relaxed its atoms and its period. A real interface has many local structures, and this is only one model. The disorder of so small a cell leaves a built-in field of about 0.9 V/nm in the film, in HSE06, which shifts its levels with depth. The Al₂O₃ has partly ordered, following the crystal, with its O in five planes, so it is no true glass, though its band edges are taken as the glass's.", "method": "Plane-wave PAW DFT in our DFT code, with waves that fade out about a cutoff of 510 eV and end at 561, the one k-point (¼, ¼, ¼) and 0.01 eV of Gaussian smearing. The meta-GGA r²SCAN and the screened hybrid HSE06 each relaxed all the atoms, at a fixed lattice. The learned potential PET-MAD, which knows no charge, relaxed 76 starts near this site and proposed 32 forms. Rough neutral single points, and then the relaxed states' orbitals, suggested which charges could be stable with the Fermi level between about -1.2 and 4.3 eV on HSE06's scale below. No charge past ±4 was tried, nor past ±2 in a cell that differs from the clean one only by an O atom or an added H. r²SCAN relaxed the likeliest forms, and some that were built by rule, with the charge +1, 0, −1 or −2. In each charge that it held, it also relaxed any new form among the lowest two that another learned potential found from those forms and 32 or more distortions. That search had two rounds, whose starts and forms are counted together, repeats included. The second had more and other distortions, and handed up to twice as many forms to r²SCAN. HSE06 relaxed the lowest of them and further starts, with the charge +1, 0, −1 or −2. Each charge's lowest state was then solved again, in every functional, with a free spin and a search for lower electronic states. A charge counts only if it stays at the defect. Its periodic images are removed by this study's own solution of Komsa and Pasquarello's model, with a Gaussian charge and a fitted dipole between layers of calculated permittivity, lined up at the far atoms. As a check, HSE06 relaxed each state again in a cell of twice the area, without that search. A layer's band edges are calculated apart, in the same functional on a k-mesh, and lined up by the potential at its inner atoms. They are the bulk material's, and lack a thin layer's confinement, though a monolayer's are those of the lone sheet. A crystal's have r²SCAN's shift from spin–orbit coupling, which nothing else has, and a glass's lie in the tails of its bands. No energy has vibrations or temperature.", "known_errors": "Against 10 measured levels of dangling bonds at Si and SiC under SiO₂, HSE06 was 0.58 eV off on average (28% of the gap). That failed our check, as it did no better between like cases than predicting no change. On Si its +1/0 levels were on average 0.31 eV too low (28%), and its 0/−1 levels 0.13 eV too high (12%). On SiC those of a C adatom over a second-layer C, which may not be the measured centre, were 2.01 eV too high (62%). On the hollow site, which was tried afterwards, its +1/0 level was 0.43 eV too low (13%), and its 0/−1 level 0.92 eV too high (28%). Against 46 measured levels of main-group defects in bulk crystals, placed in the middle of such stacks' channels, HSE06 gave a value for 43, and was 0.13 eV off on average (7% of the gap). That missed our marks, but beat predicting no change between like cases. Against 24 measured levels of transition metals placed likewise, HSE06 was 0.18 eV off on average (13% of the gap). That passed our check. Against 9 measured levels in insulators, which are less surely assigned, HSE06 gave a value for 7, and was 0.54 eV off on average (8% of the insulator's calculated gap), mostly too low. That missed our marks, but beat predicting no change between like cases. Against 36 measured valence offsets at insulators, HSE06 was 0.73 eV off on average (36% of their size), mostly too low. That missed our marks, but beat predicting no change between like cases. HSE06's isotropic hyperfine couplings were a median of 22% from 9 measured ones. That missed our marks, but beat predicting no change between like cases. This stack's HSE06 barrier for holes from GaN into amorphous Al₂O₃, at its (0001) face, is 0.65 eV (60%) under the median of 5 laboratories' measurements, which span 1.4 eV. This stack's HSE06 barrier for holes from GaN into amorphous Al₂O₃, at its (000-1) face, is 0.56 eV (28%) under one laboratory's measurement. This stack's HSE06 barrier for electrons from GaN into amorphous Al₂O₃, at its (0001) face, is 0.40 eV (18%) under one laboratory's measurement. A 4×4 k-mesh moved r²SCAN's formation energies of seven defects by up to 0.03 eV (about 1%) in a stack on Si that is 12 Å wide, and a Si vacancy's by 0.18 eV (about 5%) in one of 11 Å. The search for forms had one round unless the method says two, and it can miss a lower one, above all in a glass. After one round, a harder search put some charge over 0.1 eV lower in r²SCAN in 18 of 70 random defects, by 0.55 eV on average (19% of those formation energies) and up to 1.3. After two, a third round did so in 8 of 50 others, by 0.47 eV on average (23% of those formation energies) and up to 1.0. A state with fewer than two unpaired electrons had our DFT code's light search for lower electronic states, and its standard one lowered none of 180 such states. In 139 defects, VASP's r²SCAN levels on the same structures differed by 0.02 eV on average (0.8% of the first layer's HSE06 gap).", "notes": ["In HSE06's charge 0 the added atom has displaced one of the stack's own, which leaves O243 as the interstitial. ", "The defect may have further levels in its own layer's wider gap, since a charge whose orbital lies in the bands of GaN can't be kept on it here.", "In charge −2 it lies 2.5 Å into the amorphous Al₂O₃ from interface 2, the N face, (000-1), of GaN under Al₂O₃."], "conventions": "Edges, levels and orbitals count from each functional's own valence edge of GaN, where that layer comes nearest to the defect. A formation energy has the Fermi level there, and exchanges atoms with O₂ molecules. Atoms keep their numbers in the clean stack. The near atoms' places count from the defect's centre, with z across the layers. Each is at its periodic image nearest that, so a bond may cross the cell's edge. An IAO charge is an atom's charge in our DFT code's intrinsic atomic orbitals. A distortion includes any shift of whole layers against each other, which so small a cell can exaggerate.", "band_edges_eV": {"HSE06": {"GaN": {"valence": 0.0, "conduction": 3.21}, "amorphous Al₂O₃": {"valence": -1.25, "conduction": 4.18}}, "HISS": {"GaN": {"valence": 0.0, "conduction": 4.06}, "amorphous Al₂O₃": {"valence": -1.52, "conduction": 4.99}}, "TASK": {"GaN": {"valence": 0.0, "conduction": 3.11}, "amorphous Al₂O₃": {"valence": -1.08, "conduction": 5.04}}, "r²SCAN": {"GaN": {"valence": 0.0, "conduction": 2.36}, "amorphous Al₂O₃": {"valence": -0.99, "conduction": 3.38}}, "G₀W₀ from HSE06, in the bulk crystal, on HSE06's scale, with no like correction to the defect's levels": {"known_error": "G₀W₀'s edges aren't shown to be better than the hybrids'. It has no vertex terms or vibrations, its gap of Si is 1.41 eV, or 26% over the 1.12 measured at room temperature, and a start from r²SCAN made seven crystals' gaps 6 to 15% narrower.", "GaN": {"valence": -0.8, "conduction": 3.11}}}, "lowest held charges as the Fermi level rises through the gap of GaN": {"HSE06": ["0", "−2"], "HISS": ["0", "−2"], "TASK": ["0", "−2"], "r²SCAN": ["0", "−2"]}, "charge_transition_levels": [{"charges": "0/−2", "eV": {"HSE06": 2.03, "HISS": 2.46, "TASK": 1.15, "r²SCAN": 1.34}, "against GaN": {"in the gap": ["HSE06", "HISS", "TASK", "r²SCAN"]}, "in_HSE06": {"both_charges_can_be_the_lowest": true, "mass_weighted_distortion_angstrom_root_u": 10.0, "note": "The two charges differ in their bonds, so the distortion and any relaxation energy include that rebonding, which may have a barrier.", "from the edges of GaN, eV": {"over_valence": 2.03, "under_conduction": 1.18}, "from the edges of amorphous Al₂O₃, eV": {"over_valence": 3.28, "under_conduction": 2.16}, "eV in a cell of twice the area": 2.06}}], "charge_states": [{"charge": "0", "formation_energy_eV": {"HSE06": -0.11, "HISS": -0.41, "r²SCAN": -0.17}, "in_HSE06": {"net_spin_moment_mu_B": 0, "atoms": [{"atom": "O286", "bonds_angstrom": {"Al223": 1.762, "Al188": 1.807, "Al173": 2.024}, "bond_angles_degrees": [108.9, 115.9, 135.1], "iao_charge": -0.89}, {"atom": "N7", "bonds_angstrom": {"O243": 1.457, "Ga20": 1.943, "Ga21": 1.949, "Ga25": 2.006}, "bond_angles_degrees": [93.2, 94.8, 111.8, 114.1, 114.4, 126.4], "iao_charge": -0.48, "iao_charge_in_the_clean_stack": -0.86}, {"atom": "Al202", "bonds_angstrom": {"O219": 1.683, "O243": 1.735, "O265": 1.748, "O198": 1.841}, "bond_angles_degrees": [95.2, 99.2, 108.4, 110.6, 115.5, 124.9], "iao_charge": 1.31, "iao_charge_in_the_clean_stack": 1.25}, {"atom": "Al188", "bonds_angstrom": {"O286": 1.807, "O254": 1.819, "O249": 1.863, "N2": 2.035, "O221": 2.125}, "iao_charge": 1.26, "iao_charge_in_the_clean_stack": 1.25}, {"atom": "O243", "bonds_angstrom": {"N7": 1.457, "Al202": 1.735}, "bond_angles_degrees": [121.3], "iao_charge": -0.57, "iao_charge_in_the_clean_stack": -0.87}, {"atom": "Al223", "bonds_angstrom": {"O286": 1.762, "O190": 1.793, "O245": 1.803, "N3": 1.917}, "bond_angles_degrees": [102.3, 106.7, 106.9, 109.2, 113.9, 116.8], "iao_charge": 1.27, "iao_charge_in_the_clean_stack": 1.27}], "new_bonds_angstrom": {"N7–O243": 1.46, "Al173–O286": 2.02, "Al188–O286": 1.81, "Al223–O286": 1.76}, "broken_bonds_angstrom": {"N7–Al202": 2.79, "Al188–O243": 2.92, "Al223–O243": 2.68}, "largest_move_of_a_host_atom_angstrom": {"within 5 Å": 1.68, "beyond": 0.18}, "included_correction_for_periodic_images_eV": -0.01, "near_atoms_angstrom": {"O286": [0.0, 0.0, 0.0], "Al223": [-0.53, 1.49, 0.79], "Al188": [0.33, -1.69, 0.55], "Al173": [0.28, 0.11, -2.0], "O221": [0.61, -1.68, -1.56], "O243": [1.87, 0.57, 1.56], "O172": [-0.71, 1.66, -1.86], "O190": [-2.23, 1.62, 0.25], "O254": [-1.21, -2.53, 0.05], "O265": [2.1, 1.23, -1.45], "Al202": [2.79, 0.95, 0.13], "O245": [0.32, 2.96, 0.2], "N2": [0.33, -1.62, 2.58], "N3": [-0.56, 1.49, 2.7], "Al248": [-1.23, -2.23, -1.86], "O263": [-1.29, -0.73, -2.87], "Al192": [-2.48, 1.4, -1.65], "O249": [1.64, -2.99, 0.28], "N7": [2.46, 0.68, 2.89], "Ga20": [2.03, -1.14, 3.4], "Ga21": [1.16, 2.01, 3.47], "O198": [3.14, 2.73, 0.47], "O219": [4.21, 0.05, 0.16], "Ga25": [4.34, 1.24, 3.32]}}, "change of HSE06's formation energy in a cell of twice the area, eV": -0.05, "higher_forms_without_the_electronic_search": {"r²SCAN": [{"eV_higher": 0.68, "net_spin_moment_mu_B": 0, "new_bonds_angstrom": {"N1–O254": 1.47, "H166–O254": 0.99, "Al188–O286": 1.85, "Al220–O286": 1.86, "Al248–O286": 1.99}, "broken_bonds_angstrom": {"N1–H166": 2.02, "Al188–O254": 3.39, "Al220–O254": 3.58, "Al248–O254": 3.92}}, {"eV_higher": 1.21, "net_spin_moment_mu_B": 0, "new_bonds_angstrom": {"O155–Al213": 2.17, "Al178–O217": 2.11, "Al188–O286": 1.84, "Al248–O286": 1.89, "O254–O286": 1.45}, "broken_bonds_angstrom": {"Al188–O254": 2.85, "Al248–O254": 2.85}}, {"eV_higher": 1.35, "net_spin_moment_mu_B": 0, "new_bonds_angstrom": {"O155–Al213": 1.84, "Al173–O243": 2.22, "Al178–O263": 1.89, "O181–Al209": 1.94, "Al192–O286": 1.82, "Al194–O281": 2.15, "O212–Al252": 2.09, "Al248–O286": 1.9, "O277–O286": 1.48}, "broken_bonds_angstrom": {"Al173–O263": 3.77, "O181–Al213": 2.9, "O212–Al230": 2.5, "O239–Al252": 2.81}}, {"eV_higher": 1.4, "net_spin_moment_mu_B": 0, "new_bonds_angstrom": {"Al188–O286": 1.99, "Al248–O286": 2.11, "O254–O286": 1.51}}, {"eV_higher": 1.63, "net_spin_moment_mu_B": 0, "new_bonds_angstrom": {"O155–Al213": 2.07, "Al173–O243": 2.26, "Al178–O263": 1.86, "Al192–O286": 1.82, "Al194–O281": 2.09, "O212–Al252": 2.06, "Al248–O286": 1.9, "O277–O286": 1.48}, "broken_bonds_angstrom": {"Al173–O263": 3.8, "O212–Al230": 2.57, "O239–Al252": 2.86}}]}}, {"charge": "−2", "formation_energy_eV": {"HSE06": 3.94, "HISS": 4.51, "r²SCAN": 2.52}, "in_HSE06": {"net_spin_moment_mu_B": 0, "atoms": [{"atom": "O286", "bonds_angstrom": {"Al192": 1.94, "Al173": 1.958, "Al223": 2.017, "Al248": 2.073}, "bond_angles_degrees": [79.5, 89.1, 93.4, 103.1, 114.0, 156.7], "iao_charge": -0.88}, {"atom": "Al192", "bonds_angstrom": {"O277": 1.77, "O172": 1.834, "O190": 1.845, "O286": 1.94, "O260": 1.943}, "iao_charge": 1.3, "iao_charge_in_the_clean_stack": 1.31}, {"atom": "O239", "bonds_angstrom": {"Al209": 1.727, "Al252": 1.845, "Al182": 1.925}, "bond_angles_degrees": [96.6, 124.8, 127.3], "iao_charge": -0.89, "iao_charge_in_the_clean_stack": -0.87}], "new_bonds_angstrom": {"Al173–O286": 1.96, "Al192–O286": 1.94, "Al223–O286": 2.02, "Al248–O286": 2.07}, "broken_bonds_angstrom": {"Al192–O239": 2.45}, "largest_move_of_a_host_atom_angstrom": {"within 5 Å": 0.48, "beyond": 0.18}, "included_correction_for_periodic_images_eV": 0.47, "near_atoms_angstrom": {"O243": [0.95, 0.08, 0.7], "O286": [-1.1, -0.1, -0.7], "Al223": [-0.49, 1.24, 0.69], "Al188": [0.47, -1.67, 0.59], "Al173": [0.18, 0.16, -2.16], "O221": [0.7, -1.55, -1.46], "Al202": [2.54, 0.82, 0.37], "O265": [2.06, 1.2, -1.39], "O254": [-1.07, -2.56, 0.18], "Al248": [-1.22, -1.94, -1.63], "O190": [-2.2, 1.76, 0.37], "O172": [-0.74, 1.78, -2.1], "O245": [0.32, 2.84, 0.18], "Al192": [-2.34, 1.22, -1.39], "N3": [-0.54, 1.42, 2.67], "N2": [0.36, -1.66, 2.64], "O263": [-1.2, -0.83, -3.11], "O277": [-3.72, 0.13, -1.52], "O260": [-3.46, 2.78, -1.69], "O239": [-3.01, 1.28, -3.74], "Al252": [-2.18, -0.2, -4.47], "Al182": [-4.57, 0.36, -3.09], "Al209": [-2.94, 2.87, -4.41]}}, "change of HSE06's formation energy in a cell of twice the area, eV": 0.03, "higher_forms_without_the_electronic_search": {"r²SCAN": [{"eV_higher": 0.04, "net_spin_moment_mu_B": 0, "new_bonds_angstrom": {"Al188–O286": 1.91, "Al192–O263": 1.99, "Al192–O286": 1.83, "Al223–O286": 1.94, "Al226–O260": 2.02}, "broken_bonds_angstrom": {"Al173–O263": 2.76, "Al192–O239": 2.65, "Al192–O260": 3.0}}, {"eV_higher": 0.21, "net_spin_moment_mu_B": 0, "new_bonds_angstrom": {"Al173–O243": 2.17, "Al178–O217": 2.29, "Al188–O286": 1.8, "Al223–O286": 1.79}, "broken_bonds_angstrom": {"Al173–O263": 2.85}}]}}], "to_add_to_HSE06's_formation_energies_eV": {"with O from amorphous Al₂O₃ that is in equilibrium with the element Al": 5.0}, "charges_tried_and_not_held": {"HSE06": {"+1": "a hole lay in the stack's own filled states, wholly or in part", "−1": "the charge or a change of bonds went elsewhere in the stack"}, "r²SCAN": {"+1": "a hole lay in the stack's own filled states, wholly or in part", "−1": "the charge or a change of bonds went elsewhere in the stack"}}, "agreement_of_the_functionals": {"formation_energies_of_one_sign": "2 of 2"}, "run_times": ["r²SCAN relaxation in our DFT code, 20 runs (285 to 286 atoms): 92 to 908 s each on 16 vCPUs (AMD EPYC, Intel Xeon).", "search of the defect's forms with the learned potential PET-MAD, 2 runs (286 atoms): 438 to 582 s each on 16 vCPUs (AMD EPYC).", "r²SCAN single point with a search for lower states in our DFT code, 3 runs (285 to 286 atoms): 141 to 569 s each on 16 vCPUs (AMD EPYC, Intel Xeon, Intel Xeon 6975P-C).", "r²SCAN rough single points on the proposed forms in our DFT code, 5 runs (286 atoms): 135 to 369 s each on 16 vCPUs (AMD EPYC, Intel Xeon).", "relaxations with a learned potential, and not DFT, 4 runs (286 atoms): 12 to 16 s each on one shared H100.", "HSE06 relaxation in our DFT code, 4 runs (285 to 286 atoms): 342 to 701 s each on 16 vCPUs (AMD EPYC, Intel Xeon 6975P-C).", "HSE06 single point with a search for lower states in our DFT code, 3 runs (285 to 286 atoms): 611 to 834 s each on 32 vCPUs (AMD EPYC).", "HSE06 relaxation in our DFT code, 2 runs (286 atoms): 1,779 to 2,630 s each on 32 vCPUs (Intel Xeon).", "HISS single point with a search for lower states in our DFT code, 3 runs (285 to 286 atoms): 607 to 891 s each on 32 vCPUs (AMD EPYC).", "TASK single point with a search for lower states in our DFT code, 3 runs (285 to 286 atoms): 132 to 641 s each on 16 vCPUs (AMD EPYC, Intel Xeon).", "HSE06 relaxation in our DFT code (570 atoms): 684 s on 60 vCPUs (Intel Xeon).", "HSE06 relaxation in our DFT code, 2 runs (571 atoms): 40 to 55 s each on one H100."]}